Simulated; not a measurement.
{"formula": "NiCo3O8", "space_group": "R-3m", "property": "refractive index and optical absorption", "method": {"name": "r²SCAN+U+rVV10 by independent particles, moved to HSE06's gap, without excitons, local fields, phonons or spin–orbit coupling", "program": "dft", "known_error": "We have no test on magnets, and in our tests on 54 other crystals with direct gaps over 1.2 eV, it missed the refractive index measured below the gap by 3% on average."}, "notes": ["In a magnet one shift for all transitions is crude, and those within an ion's own shell, which colour many such crystals, are missing. Its magnetic order, with its orbitals, has less symmetry than the given structure, and so adds to any difference between polarisations. Domains, or warmth, would average that part out. Local fields would lower the index and the absorption most for light polarised perpendicular to its layers. In our tests on four layered semiconductors, that index less the one within the layers was 0.2 to 0.6 too high, so a large birefringence may be half the real one, and a small one many times too small or of the wrong sign.", "The onsets share the error of HSE06's gap. In our tests on 44 magnetic insulators of 3d metals, HSE06 missed the measured gap, mostly an edge of absorption, by 0.7 eV on average, and was usually too wide.", "The remaining notes are on the crystal's structure and ground state.", "In our tests on oxides, the gap in r²SCAN with a U missed measured ones by 0.5 eV on average, and was about as often too wide as too narrow.", "r²SCAN+U+rVV10 can choose the wrong magnetic order, or give one to a crystal that really has none."], "caution": "Some of these results are doubtful; see the notes after them.", "structure": {"cell": {"a": 5.595, "c": 13.104}, "sites": [["Ni", "3a", 0, 0, 0], ["Co", "9e", 0.5, 0, 0], ["O", "6c", 0, 0, 0.2627], ["O", "18h", 0.1657, 0.8343, 0.0712]], "relaxed_in": "r²SCAN+U+rVV10 (U = 2.4 eV on Ni and 2.3 eV on Co)", "starting_structure": "a calculated one from the Materials Project"}, "values": {"refractive_index_at_long_wavelengths": 2.91, "electronic_permittivity": 8.49, "refractive_index_at_589_nm": 3.35, "refractive_index_at_589_nm_by_polarisation": {"across c": 3.63, "along c": 2.71}, "birefringence_at_long_wavelengths": 0.716, "birefringence_at_589_nm": 0.922, "abbe_number": null, "onset_of_direct_absorption_at_1_per_μm_eV": 2.41, "onset_above_band_gap_eV": 0.25, "onset_of_direct_absorption_at_10_per_μm_eV": 2.73, "direct_absorption_at_589_nm_per_μm": 0, "efficiency_of_an_ideal_solar_cell_0.5_μm_thick_by_direct_absorption_percent": 12.0}, "ground_state": {"method": "r²SCAN+U+rVV10", "program": "dft", "energy_above_hull_meV_per_atom": 189, "magnetic_order": "antiferromagnetic"}, "notes_on_the_results": {"notes": ["Every transition is moved up by 0.82 eV, which makes the least direct gap 2.34 eV, as in HSE06. The band gap in HSE06 is 2.16 eV, and without phonons nothing is absorbed between the two.", "The transition across r²SCAN+U+rVV10's least direct gap is forbidden or nearly so: its Kane energy 2|p|²/m is under 0.01 eV. The first transition at that point whose mean Kane energy is 1 eV or more lies 1.97 eV higher.", "Some polarisation reaches 1 per μm at 2.38 eV, and at 2.64 eV all of them do, a spread of 0.26 eV. By axis, it is first reached at 2.61 eV across c and 2.38 eV along c.", "Up to 9 eV, the mean ε₂, smoothed, has peaks of 14 at 3.5 eV, 15 at 4.3 eV and 2.2 at 8.7 eV.", "The mean index rises by 0.5576 from 656 to 486 nm, for an Abbe number of 4.2, which doesn't count, since the crystal absorbs at or near those wavelengths.", "Sunlight (AM1.5G) offers 11.3 mA/cm² above the band gap of 2.16 eV, of which a film 500 nm thick on a mirror, with no reflection at its front, absorbs 7.0 by direct transitions. With only the radiative loss of a perfect absorber with that gap, a film's efficiency would be 12.0%.", "The order of its spins splits polarisations that the given structure makes alike, so the spread of the onsets is unsure, and the birefringence may owe something to that order.", "If this gap lies between the filled and the empty d levels of Ni, HSE06 may overstate it, since in pyrite it sets such levels over 1 eV farther apart than GW does (Zhang and Jiang, 2021, Front. Chem. 9, 747972). The onsets would then be too high, and the index too low.", "The remaining notes are on the crystal's structure and ground state.", "In its magnetic order, a distortion strains the crystal by up to 0.4%, which is averaged out in the structure that is given."]}, "run_times": {"this_property": ["HSE06 single point with band energies (24 atoms, 30 k-points, bands at 8 k-points, spin-polarised): 1.9 min on 16 vCPUs (AMD EPYC).", "r²SCAN+U+rVV10 single point with independent-particle optics, 2 runs (24 atoms, 200 k-points, spin-polarised): 2.1 min (1 k-point for the optics, 72 empty bands) and 25 min (99 empty bands) on 16 vCPUs (AMD EPYC).", "Together these used 7.7 vCPU-hours."]}}